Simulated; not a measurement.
{"formula": "Sr2CaPN", "space_group": "P4/mmm", "property": "relaxed structure and formation energy", "method": {"name": "r²SCAN", "program": "dft", "known_error": "On compounds other than oxides and halides in our tests, it missed measured formation enthalpies by 0.06 eV per atom and volumes by 1.6% on average. Its competing phases and elements may have used any of our builds. Put on one zero, their energies agreed within 0.13 meV per atom in nine of ten, but about one magnetic run in fifty ended in another state."}, "notes": ["A learned potential took the relaxation's first steps, and DFT finished it. No distortion of lower symmetry was looked for, except any that an order of spins or orbitals brings, so the crystal may be unstable against one.", "The hull is built from a list of measured and predicted phases of these elements, in the same method. Most of those were relaxed by a learned potential and then loosely by DFT, which in a few left the potential's cell as it was.", "The formation energy is relative to fcc Sr (ferromagnetic in r²SCAN, unlike the real metal; the moments lower that metal by about 8 meV per Sr atom), fcc Ca, black P (measured enthalpies usually start from red P or else from white P, which lies higher) and N₂ molecules.", "Our list of phases has no other structure of this formula, so none was compared."], "caution": "Some of these results are doubtful; see the notes after them.", "structure": {"cell": {"a": 5.053, "c": 4.723}, "sites": [["Sr", "2e", 0, 0.5, 0.5], ["Ca", "1a", 0, 0, 0], ["P", "1c", 0.5, 0.5, 0], ["N", "1b", 0, 0, 0.5]], "relaxed_in": "r²SCAN", "before_relaxation": {"source": "a calculated one from the Alexandria database", "space_group": "P4/mmm", "cell": {"a": 5.085, "c": 4.746}, "sites": [["Sr", "2e", 0, 0.5, 0.5], ["Ca", "1a", 0, 0, 0], ["P", "1c", 0.5, 0.5, 0], ["N", "1b", 0, 0, 0.5]]}}, "values": {"formation_energy_eV_per_atom": -1.048, "energy_above_hull_meV_per_atom": 64, "cohesive_energy_eV_per_atom": 3.82, "band_gap_eV": 0.66, "gap_is_direct": true, "least_direct_gap_eV": 0.66, "density_g_per_cm3": 3.58, "volume_Å3_per_atom": 24.12, "magnetic_order": "none", "dimensions_of_bonding": 3, "is_polar": false, "nearest_neighbours_Å": {"Ca–N": 2.36, "Sr–N": 2.53, "Sr–P": 3.46}, "neighbours": {"Sr": "2 N at 2.53 Å (180° apart), 4 Ca at 3.46 Å and 4 P at 3.46 Å [SrN₂P₄ octahedron, uneven bonds, angles 86 to 94°]", "Ca": "2 N at 2.36 Å (180° apart), 8 Sr at 3.46 Å and 4 P at 3.57 Å [CaN₂P₄ octahedron, uneven bonds]", "P": "8 Sr at 3.46 Å and 4 Ca at 3.57 Å", "N": "2 Ca at 2.36 Å and 4 Sr at 2.53 Å"}, "shortest_distances_of_other_pairs_Å": {"Sr–Sr": 3.57}, "lowest_mixture_of_other_formulas": [{"formula": "Sr3PN", "space_group": "Pnma", "share_of_atoms": 0.667, "formation_energy_eV_per_atom": -1.044, "structure_is_from": "our own calculations"}, {"formula": "Ca3PN", "space_group": "Pnma", "share_of_atoms": 0.333, "formation_energy_eV_per_atom": -1.247, "structure_is_by_analogy": true}], "energy_above_that_mixture_meV_per_atom": 64}, "notes_on_the_results": {"notes": ["With a gap as narrow as this crystal's, r²SCAN can put the wrong valley lowest, as it does in Ge.", "Through its 4 P and 2 N, Sr shares faces with 4 Sr and 4 Ca, edges with 4 Sr, and corners with 14 Sr (Sr–N/P–Sr 118 to 180°) and 8 Ca. Through its 4 P and 2 N, Ca shares faces with 8 Sr, edges with 4 Ca, and corners with 16 Sr and 6 Ca (Ca–N/P–Ca 180°).", "No moments survive from a start with parallel spins.", "The band gap is direct, at Γ.", "At its size, the gap in r²SCAN is typically 20 to 40% too narrow, by our tests, and can be under half the real one."]}, "run_times": {"relaxation_and_ground_state": ["The learned potential PET-MAD, first guess at the structure, which DFT may not use (5 atoms): 13 s on 4 vCPUs (AMD EPYC).", "r²SCAN single point, 2 runs (5 atoms): 7 s (320 k-points) and 8 s (5×5×5 k-mesh, spin-polarised) on 4 vCPUs (AMD EPYC).", "r²SCAN relaxation (5 atoms, 150 k-points, 5 steps): 10 s on 4 vCPUs (AMD EPYC).", "r²SCAN single point with band energies, 2 runs (5 atoms, 180 k-points): 8 s (bands at 3 k-points) and 9 s (bands at 113 k-points) on 4 vCPUs (AMD EPYC).", "Together these used 3.7 vCPU-minutes."]}}